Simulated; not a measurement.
{"formula": "YCoIrSi2", "space_group": "I-4m2", "property": "orbital make-up of the electronic states", "method": {"name": "r²SCAN, with Löwdin's projections of the states", "program": "our DFT code", "known_error": "In our tests on 61 crystals, our DFT code and VASP agreed within 0.05 eV on a centre and 1 point on a share nine times in ten, but another choice of orbitals often changes a share by 10 to 60% of itself, and typically moves a centre by 0.1 eV, or by 0.3 for an early metal's d and 0.7 for a metal's p."}, "notes": ["Our DFT code projects the states on free atoms' orbitals, made orthogonal by Löwdin's method, and our own script averages over energy, so counts and shares are approximate.", "A shell's centre is the mean energy of the middle 80% of its filled states, over all its element's atoms, and its marks are the means around their 10% and 90% points. Its count includes its share of the bonds, so a formally empty shell has one too.", "Energies are from the Fermi level, and states are counted down to −12 eV, or −17 for Y 4d and Si 3p. A shell may have gaps between its marks, so its centre is a mean and needn't be a level. Weight in a distant band can pull a mark far out, and the centre too.", "Densities of states are of both spins, and are converged to about 5%, except beside narrow peaks and in dips. Those at the Fermi level are averaged over about 0.1 eV, so beside a steep edge they take in its tail.", "The rest of the states lies in shells that aren't named, such as most elements' outer s, or in no orbital, as between the atoms. Most metals' empty p shells aren't projected on, so their neighbours' counts and shares take in part of that weight.", "The d shell of Y is wide enough to take in part of the neighbours' states, so its weight in the filled states and at the Fermi level can be too high.", "These states are calculated without spin–orbit coupling, which would split Ir 5d."], "structure": {"cell": {"a": 3.956, "c": 9.908}, "sites": [["Y", "2a", 0, 0, 0], ["Co", "2c", 0, 0.5, 0.25], ["Ir", "2d", 0, 0.5, 0.75], ["Si", "4e", 0, 0, 0.3755]], "relaxed_in": "r²SCAN", "starting_structure": "a calculated one from the Open Quantum Materials Database"}, "values": {"filled_shells": {"Y 4d": {"electrons_per_atom": 2.2, "centre_eV": -3.11, "lower_mark_eV": -8.4, "upper_mark_eV": -0.5}, "Co 3d": {"electrons_per_atom": 8.0, "centre_eV": -1.98, "lower_mark_eV": -3.9, "upper_mark_eV": -1.0}, "Ir 5d": {"electrons_per_atom": 8.1, "centre_eV": -3.97, "lower_mark_eV": -6.3, "upper_mark_eV": -1.6}, "Si 3p": {"electrons_per_atom": 2.9, "centre_eV": -4.22, "lower_mark_eV": -7.0, "upper_mark_eV": -1.6}}, "states_at_the_fermi_level_per_eV_per_atom": 0.37, "mean_states_per_eV_per_atom_in_ranges_from_the_fermi_level": {"−1.5 to 0 eV": 0.65, "−0.3 to 0 eV": 0.33, "0 to 0.3 eV": 0.36, "0 to 1.5 eV": 0.51}, "shares_at_the_fermi_level_percent": {"Co 3d": 28, "Y 4d": 27, "Si 3p": 19, "Ir 5d": 14, "the rest": 11}, "states_at_the_fermi_level_per_eV_per_atom_of_its_element": {"Y 4d": 0.51, "Co 3d": 0.52, "Ir 5d": 0.27, "Si 3p": 0.17}}, "ground_state": {"method": "r²SCAN", "program": "our DFT code", "energy_above_hull_meV_per_atom": 0, "magnetic_order": "none"}, "notes_on_the_results": {"notes": ["Within 1.5 eV of the Fermi level the density of states, per eV and atom and averaged over about 0.1 eV, is highest (1.38) at the lower end of that range. Within 1.5 eV of the Fermi level it is lowest (0.29) at the upper end of that range."]}, "run_times": {"this_property": ["Our DFT code, r²SCAN single point with density of states (5 atoms, 10×10×10 k-mesh, 18×18×18 k-mesh for the density of states): 45 s on 4 vCPUs (AMD EPYC)."]}}